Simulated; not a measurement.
{"property": "formation energy and charge levels of a defect in a 2D semiconductor or insulator", "host": "monolayer HfS₂ (1T)", "formula": "HfS2", "defect": "P on a site of Hf", "symbol": "P_Hf", "series": ["Atoms on a site of Hf, in monolayer HfS₂, with what is put in changing", "Monolayers with P on the site of a cation, with the host changing"], "method": "Plane-wave PAW DFT in our DFT code, on a free-standing monolayer that repeats only in its plane, with no symmetry and no vibrations. r²SCAN+rVV10 made 63 rough relaxations in a cell of 36 sites at one k-point, from different sites, remade bonds, random moves and net spins, and from the lowest neutral shapes among 120 relaxations in a learned potential. The search had no starts from the learned potential PET-MAD. In 3,051 other cases its starts gave a neutral form over 0.1 eV (4% of a typical gap) below the other first starts' in 1.0%, and such a form of another defect in 2.4%. That test covered only neutral states. r²SCAN+rVV10 relaxed the lowest few at each charge in the main cell of 108 sites at Γ, and HSE06, which has no dispersion here, relaxed the lowest few of those, and each charge's shape at the next. r²SCAN+rVV10 also tried HSE06's lowest. rev-vdW-DF2 relaxed only r²SCAN+rVV10's lowest, or failing that HSE06's. Each of these three functionals has its own lattice, which is held. Forces were brought under 0.025 eV/Å. The charges from −2 to +2 were tried. The screened hybrid is a single point on HSE06's structure. It is r²SCAN with a share of exact exchange that follows the sheet's calculated screening, from 10% at short range to 100% at long range. Spin–orbit coupling is only in the values that name it, which are single points with any moment along the normal. Each listed charge's lowest state in the main cell was tested by our DFT code's search for lower electronic states. A charged cell is corrected to a lone defect by our own form of the dielectric-slab correction (after Komsa and others, Phys. Rev. X 4, 031044), with r²SCAN+rVV10's static polarisabilities and the far atoms' potentials.", "lab_check_and_known_error": "This kind missed its lab check for levels, sites and ionisation energies, and passed it for the type of doping. The levels were measured by tunnelling in Mo and W dichalcogenides on substrates, while these sheets are free, and are themselves uncertain by 0.1 to 0.35 eV. With spin–orbit shifts added, HSE06's one-electron levels missed 21 measured depths by 0.30 eV on average (14% of the gap, against a mark of 10%), mostly by being shallower, and ordered 87% of clearly different pairs rightly. Its charge transition levels missed 12 by 0.29 eV (15%), the screened hybrid's by 0.27 (14%), and both ordered only 55% rightly. HSE06 had the measured type of doping in 24 of 26 cases, and the site, shape or spin in 10 of 14, some of them measured on thicker crystals, and two hosts' ionisation energies missed by 3% on average. Before doubtful measurements were set aside those were 25 of 29, 10 of 15 and, for three hosts, 6%. No formation energy was checked against a measurement. In r²SCAN+rVV10, and mostly in Mo and W dichalcogenides, a cell about twice as large moved formation energies and levels by 0.02 eV on average (under 1% of the mean energy or gap), though a shallow carrier's can move by 0.2. In that functional VASP repeated 49 formation energies to 0.02 eV on average (0.7% of their mean size), and 99 levels to under 0.01 eV (0.3% of the gap). In 59 cases from across this kind, a search with three times the starts found an HSE06 state that was over 0.1 eV lower (4% of a typical gap) at 10 of 195 charges, by up to 0.85 eV, though at none in a Mo or W dichalcogenide.", "definitions": "A defect counts as named while its guests stay near their sites and no other atom leaves its own by most of a bond. Other defects of the same atoms, such as swaps, weren't searched in full. Charge transition levels are thermodynamic, between the lowest shapes and spins found at each charge, and include the weakly screened energy of charging a sheet in vacuum. Of the band gaps, only the screened hybrid's and G₀W₀'s have that energy too, so a level just beyond another method's edge (a negative depth) can be inside a free sheet's gap. The screened hybrid's depths can be a few tenths of an eV too large, as its gap is mostly wider than G₀W₀'s and lacks spin–orbit coupling. A substrate or a dielectric would narrow the gap, and make donors and acceptors shallower. A carrier spreads over the cell if its mean weight on the outer half of the atoms is over 60% of that on all. A charge that is only such a carrier isn't counted, and a method that doesn't hold a charge has no value for its levels. A defect that is positive at mid-gap acts as a donor, and one that is negative as an acceptor, while a neutral one may still be a deep trap. There two charges are given where a level lies within 0.1 eV, and a neutral defect's spread carrier counts as given up. The screening length is 2π times the in-plane polarisability. One-electron levels are Kohn–Sham eigenvalues above that method's valence band, aligned by the far atoms with no charge correction. They're among the ten bands on either side of the last filled one, less those that spread over the cell. Without spin or spin–orbit coupling each holds two electrons. HSE06's solid reservoirs have r²SCAN+rVV10's cells, which are scaled to its own minimum unless they hold layers, chains or molecules. In a limit that is rich in one of the host's elements, the monolayer sets the other's, and no further compound is considered. A method in which the monolayer is unstable against its elements has no such limits. Heights count from the bent sheet, and nearest atoms are in Å from the defect's middle, with z along the normal. Moments are Hirshfeld's. A small v is a vacancy.", "notes": ["P_Hf(+2) is counted, in r²SCAN+rVV10 and the runs that start from it, with another shape. There: One P lies 0.06 Å along the normal and 0.76 Å sideways from a site of Hf, with 4 S at 2.06 (×2) and 2.08 (×2) Å and 1 Hf at 3.16 Å. From it, that site's other neighbours are 2 S at 3.48 Å. Around a taken site of Hf, S–S has closed from 3.63 to 3.19 Å. The sheet bends by 0.2 Å across the cell.", "At the charge -2, r²SCAN+rVV10 didn't hold a further electron at the defect."], "host_values": {"lattice_constants_Å": {"HSE06": [3.649], "r²SCAN+rVV10": [3.633], "rev-vdW-DF2": [3.629]}, "bonds_in_HSE06_Å": {"Hf–S": [2.55]}, "band_gap_eV": {"HSE06": 2.18, "screened hybrid": 3.05, "r²SCAN+rVV10": 1.63, "rev-vdW-DF2": 1.22, "r²SCAN+rVV10 with spin–orbit coupling": 1.56, "G₀W₀ from r²SCAN, on HSE06's structure": 3.04}, "valence_band_from_the_vacuum_eV": {"HSE06": -7.06, "screened hybrid": -7.5, "r²SCAN+rVV10": -6.71, "rev-vdW-DF2": -6.52, "r²SCAN+rVV10 with spin–orbit coupling": -6.64}, "static_screening_length_in_r²SCAN+rVV10_Å": 101.8, "carriers_trapped_by_the_perfect_sheet": {"about": "In the same cells and methods, the sheet with no defect was searched for a pair of holes or of electrons that traps itself, from joined atoms and broken bonds, and in HSE06 for a single carrier, from a few distortions. A positive depth means that they are lower trapped than in the band, and a negative one that the state is metastable. No barrier to trapping was calculated, and none of this was checked against a measurement.", "states": [{"carriers": "two holes", "structure_in_HSE06": "Of the host's atoms, these have drawn together: S–S from 3.65 to 2.09 Å. Of the host's atoms, these have drawn apart: Hf–S from 2.55 to 3.66 Å (×2). The sheet bends by 0.2 Å across the cell.", "transition": "(+2/0)", "above_the_valence_band_eV": {"HSE06": -0.27, "screened hybrid": 0.06, "r²SCAN+rVV10": -0.7}}]}, "formation_energy_eV_per_formula_unit": {"HSE06": -5.32, "r²SCAN+rVV10": -5.21, "rev-vdW-DF2": -4.72}}, "formation_energy_when_neutral_eV": {"from black P and hcp Hf": {"HSE06": 6.18, "r²SCAN+rVV10": 6.08, "rev-vdW-DF2": 5.45}, "on the two limits": "They are lower bounds, since a guest's own compounds with the host's elements may form first, which can raise them by several eV.", "Hf-rich, with P from black P": {"HSE06": 6.18, "r²SCAN+rVV10": 6.08, "rev-vdW-DF2": 5.45}, "S-rich, with P from black P": {"HSE06": 0.87, "r²SCAN+rVV10": 0.87, "rev-vdW-DF2": 0.73}}, "charge_with_the_Fermi_level_at_mid_gap": {"HSE06": "+1 or -1", "screened hybrid": "-1", "r²SCAN+rVV10": "-1", "rev-vdW-DF2": "-1"}, "charges_stable_within_the_gap": {"HSE06": [1, -1], "screened hybrid": [1, -1]}, "charge_transition_levels": [{"transition": "(+2/+1)", "caution": "Some of these results are doubtful; see the notes after them.", "from_the_vacuum_eV": {"HSE06": -7.58, "screened hybrid": -7.6, "r²SCAN+rVV10": -7.65, "r²SCAN+rVV10 with spin–orbit coupling": -7.64}, "above_the_valence_band_eV": {"HSE06": -0.52, "screened hybrid": -0.11, "r²SCAN+rVV10": -0.95, "r²SCAN+rVV10 with spin–orbit coupling": -1.0}, "below_the_conduction_band_eV": {"HSE06": 2.7, "screened hybrid": 3.16, "r²SCAN+rVV10": 2.57, "r²SCAN+rVV10 with spin–orbit coupling": 2.56}, "notes_on_the_results": {"caution": ["In HSE06 and the screened hybrid the perfect sheet's own level for trapped holes is deeper than this one or within 0.2 eV of it, so in this step the defect holds them little better, if at all. At the charge +2, r²SCAN+rVV10 has another shape or spin than HSE06, and rev-vdW-DF2 starts from that. At the charge +2 the carrier is lower when spread over the cell in r²SCAN+rVV10, where a higher state that holds it is counted."]}}, {"transition": "(+1/0)", "from_the_vacuum_eV": {"HSE06": -5.94, "screened hybrid": -5.99, "r²SCAN+rVV10": -6.09, "rev-vdW-DF2": -6.21, "r²SCAN+rVV10 with spin–orbit coupling": -6.1}, "above_the_valence_band_eV": {"HSE06": 1.12, "screened hybrid": 1.5, "r²SCAN+rVV10": 0.62, "rev-vdW-DF2": 0.31, "r²SCAN+rVV10 with spin–orbit coupling": 0.54}, "below_the_conduction_band_eV": {"HSE06": 1.06, "screened hybrid": 1.55, "r²SCAN+rVV10": 1.01, "rev-vdW-DF2": 0.92, "r²SCAN+rVV10 with spin–orbit coupling": 1.02}, "notes_on_the_results": {"caution": ["In HSE06 the charge 0 is never the lowest (negative U)."]}}, {"transition": "(0/-1)", "from_the_vacuum_eV": {"HSE06": -6.12, "screened hybrid": -6.18, "r²SCAN+rVV10": -6.09, "rev-vdW-DF2": -6.2, "r²SCAN+rVV10 with spin–orbit coupling": -6.09}, "above_the_valence_band_eV": {"HSE06": 0.93, "screened hybrid": 1.32, "r²SCAN+rVV10": 0.62, "rev-vdW-DF2": 0.32, "r²SCAN+rVV10 with spin–orbit coupling": 0.55}, "below_the_conduction_band_eV": {"HSE06": 1.25, "screened hybrid": 1.74, "r²SCAN+rVV10": 1.01, "rev-vdW-DF2": 0.9, "r²SCAN+rVV10 with spin–orbit coupling": 1.01}, "notes_on_the_results": {"caution": ["In HSE06 the charge 0 is never the lowest (negative U)."]}}, {"transition": "(+1/-1)", "from_the_vacuum_eV": {"HSE06": -6.03, "screened hybrid": -6.08, "r²SCAN+rVV10": -6.09, "rev-vdW-DF2": -6.21, "r²SCAN+rVV10 with spin–orbit coupling": -6.09}, "above_the_valence_band_eV": {"HSE06": 1.03, "screened hybrid": 1.41, "r²SCAN+rVV10": 0.62, "rev-vdW-DF2": 0.31, "r²SCAN+rVV10 with spin–orbit coupling": 0.55}, "below_the_conduction_band_eV": {"HSE06": 1.15, "screened hybrid": 1.64, "r²SCAN+rVV10": 1.01, "rev-vdW-DF2": 0.91, "r²SCAN+rVV10 with spin–orbit coupling": 1.01}}], "agreement_of_the_methods": "HSE06, r²SCAN+rVV10 and rev-vdW-DF2 agree on the sign of the formation energy from the elements, and span 0.73 eV, or 12% of the largest. HSE06, screened hybrid, r²SCAN+rVV10 and rev-vdW-DF2 agree on its charge at mid-gap, though a level lies close to there. From the vacuum, the 3 functionals' (+2/+1) levels span 0.07 eV, or 3% of HSE06's gap. From the vacuum, the 4 functionals' (+1/0) levels span 0.27 eV, or 12% of HSE06's gap. From the vacuum, the 4 functionals' (0/-1) levels span 0.11 eV, or 5% of HSE06's gap. From the vacuum, the 4 functionals' (+1/-1) levels span 0.18 eV, or 8% of HSE06's gap.", "states": [{"charge": 2, "method": "HSE06", "net_spin_μB": 1, "structure": "One P lies 0.70 Å along the normal and 0.45 Å sideways from a site of Hf, with 4 S at 2.05 (×2) and 2.08 (×2) Å. From it, that site's other neighbours are 2 S at 3.48 and 3.61 Å. The sheet bends by 0.3 Å across the cell.", "largest_moments_μB": ["S 0.66", "S 0.11", "S 0.06"], "Bader_charges_e": ["P +1.45"], "one_electron_levels_in_the_gap_eV": {"HSE06": ["2.09: up, empty, 49% on Hf, 46% on S, 5% on P", "0.73: down, empty, 88% on S, 11% on Hf"], "r²SCAN+rVV10 with spin–orbit coupling": ["0.14: empty", "1.40 (×2): empty"]}, "charge_correction_eV": 1.89, "nearest_atoms": ["P 0.00 0.00 0.56", "S 0.03 2.08 0.69", "S 0.05 -1.14 -1.17", "S -1.77 -0.53 1.44", "S 1.71 -0.56 1.56", "S 2.14 1.53 -1.72", "S -2.11 1.52 -1.95", "Hf -1.89 -2.78 -0.05", "Hf 1.91 -2.80 0.03", "Hf -1.95 3.52 -0.61", "Hf -3.72 0.56 -0.44", "Hf 1.97 3.65 -0.32", "Hf 3.79 0.52 -0.03", "S -0.02 -3.71 1.39"], "next_states_found": [{"higher_by_eV": {"HSE06": 0.12}, "net_spin_μB": 1, "structure": "One P lies 0.07 Å along the normal and 0.78 Å sideways from a site of Hf, with 4 S at 2.06 (×3) and 2.08 Å and 1 Hf at 3.17 Å. From it, that site's other neighbours are 2 S at 3.53 and 3.57 Å. Around a taken site of Hf, S–S has closed from 3.65 to 3.20 Å. The sheet bends by 0.2 Å across the cell."}]}, {"charge": 1, "method": "HSE06", "net_spin_μB": 0, "structure": "One P lies 0.73 Å along the normal and 0.38 Å sideways from a site of Hf, with 4 S at 2.06 (×2) and 2.09 (×2) Å. From it, that site's other neighbours are 2 S at 3.53 Å. The sheet bends by 0.3 Å across the cell.", "Bader_charges_e": ["P +1.38"], "one_electron_levels_in_the_gap_eV": {"HSE06": ["2.12: empty, 48% on Hf, 47% on S, 5% on P"], "r²SCAN+rVV10 with spin–orbit coupling": ["1.45 (×2): empty"]}, "charge_correction_eV": 0.48, "nearest_atoms": ["P 0.00 0.00 0.56", "S 0.00 2.07 0.83", "S 0.00 -1.19 -1.17", "S 1.75 -0.59 1.47", "S -1.76 -0.59 1.47", "S 2.11 1.44 -1.88", "S -2.11 1.44 -1.88", "Hf 1.89 -2.83 -0.02", "Hf -1.89 -2.83 -0.03", "Hf -1.93 3.43 -0.55", "Hf 1.93 3.43 -0.55", "Hf 3.72 0.48 -0.36", "Hf -3.72 0.48 -0.36", "S 0.00 -3.78 1.38"], "next_states_found": [{"higher_by_eV": {"HSE06": 0.28}, "net_spin_μB": 0, "structure": "One P lies on a site of Hf, with 6 S at 2.27 Å. Around a taken site of Hf, S–S has closed from 3.65 to 3.20 Å (×4) and S–S has closed from 3.65 to 3.21 Å (×2)."}, {"higher_by_eV": {"HSE06": 0.34}, "net_spin_μB": 0, "structure": "One P lies 0.76 Å sideways from a site of Hf, with 4 S at 2.06 (×2) and 2.08 (×2) Å and 1 Hf at 3.18 Å. From it, that site's other neighbours are 2 S at 3.46 Å. Around a taken site of Hf, S–S has closed from 3.65 to 3.20 Å (×2). The sheet bends by 0.2 Å across the cell."}]}, {"charge": 0, "method": "HSE06", "net_spin_μB": 1, "structure": "One P lies on a site of Hf, with 6 S at 2.33 (×3) and 2.34 (×3) Å.", "largest_moments_μB": ["P 0.13", "S 0.07", "S 0.07", "S 0.07", "S 0.07", "S 0.07", "S 0.07"], "Bader_charges_e": ["P +1.04"], "one_electron_levels_in_the_gap_eV": {"HSE06": ["0.66: up, filled, 61% on S, 26% on Hf, 13% on P", "1.20: down, empty, 57% on S, 31% on Hf, 13% on P"], "r²SCAN+rVV10 with spin–orbit coupling": ["0.33: filled", "0.57: empty"]}, "nearest_atoms": ["P 0.00 0.00 0.00", "S 0.00 -1.91 -1.32", "S 1.66 0.96 -1.32", "S 1.65 -0.95 1.34", "S -1.66 0.96 -1.33", "S -0.01 1.93 1.33", "S -1.67 -0.95 1.33", "Hf 1.81 -3.14 0.01", "Hf -1.82 3.15 0.00", "Hf 3.62 0.01 0.02", "Hf -1.82 -3.14 0.01", "Hf 1.81 3.15 0.01", "Hf -3.63 0.01 0.00"], "next_states_found": [{"higher_by_eV": {"HSE06": 0.04}, "net_spin_μB": 1, "structure": "One P lies 0.38 Å along the normal and 0.21 Å sideways from a site of Hf, with 4 S at 2.13 (×2), 2.26 and 2.32 Å. From it, that site's other neighbours are 2 S at 3.00 Å. The sheet bends by 0.2 Å across the cell."}]}, {"charge": -1, "method": "HSE06", "net_spin_μB": 0, "structure": "One P lies 0.22 Å along the normal from a site of Hf, with 3 S at 2.23 Å. From it, that site's other neighbours are 3 S at 2.80 Å. The sheet bends by 0.2 Å across the cell.", "Bader_charges_e": ["P +0.91"], "one_electron_levels_in_the_gap_eV": {"HSE06": ["0.21: filled, 62% on S, 20% on P, 19% on Hf"], "r²SCAN+rVV10 with spin–orbit coupling": ["0.10 (×2): filled"]}, "charge_correction_eV": 0.47, "nearest_atoms": ["P 0.00 0.00 -0.01", "S 0.00 1.93 1.11", "S -1.68 -0.97 1.11", "S 1.67 -0.96 1.11", "S 0.00 -2.23 -1.70", "S 1.93 1.12 -1.70", "S -1.93 1.12 -1.70", "Hf 1.76 -3.15 -0.29", "Hf -1.76 -3.15 -0.29", "Hf -1.85 3.10 -0.29", "Hf 3.61 0.05 -0.29", "Hf 1.85 3.10 -0.29", "Hf -3.61 0.05 -0.29"]}], "lowest_neutral_shapes_of_the_search": [{"method": "r²SCAN+rVV10, roughly, in the small cell", "above_the_lowest_eV": 0.0, "net_spin_μB": 1, "structure": "One P lies on a site of Hf, with 6 S at 2.34 (×3), 2.37 (×2) and 2.38 Å."}, {"method": "r²SCAN+rVV10, roughly, in the small cell", "above_the_lowest_eV": 0.02, "net_spin_μB": 1, "structure": "One P lies 0.19 Å along the normal and 0.14 Å sideways from a site of Hf, with 5 S at 2.19, 2.29 (×2) and 2.42 (×2) Å. From it, that site's other neighbours are 1 S at 2.81 Å."}, {"method": "r²SCAN+rVV10, roughly, in the small cell", "above_the_lowest_eV": 0.03, "net_spin_μB": 1, "structure": "One P lies 0.40 Å along the normal and 0.20 Å sideways from a site of Hf, with 4 S at 2.15 (×2), 2.28 and 2.37 Å. From it, that site's other neighbours are 2 S at 2.91 and 2.96 Å."}], "run_times": ["r²SCAN+rVV10 single point in our DFT code (36 atoms): 14 s on 4 vCPUs (AMD EPYC).", "r²SCAN+rVV10 rough relaxations of the search, up to eight in turn, in our DFT code, 15 runs (36 atoms): 48 to 1,117 s each on 4 vCPUs (AMD EPYC 9755).", "relaxations with a learned potential, and not DFT (36 atoms): 10 s on one shared H100.", "r²SCAN+rVV10 single point in our DFT code, 6 runs (108 atoms): 43 to 154 s each on 16 vCPUs (AMD EPYC, AMD EPYC 9755).", "r²SCAN+rVV10 relaxation in our DFT code, 14 runs (108 atoms): 153 to 692 s each on 16 vCPUs (AMD EPYC 9755, Intel Xeon 6975P-C).", "HSE06 single point in our DFT code (108 atoms): 17 s on one H200.", "HSE06 relaxation in our DFT code, 14 runs (108 atoms): 13 to 38 s each on one H100.", "HSE06 search for a lower electronic state in our DFT code, 5 runs (108 atoms): 34 to 44 s each on one H100.", "r²SCAN+rVV10 search for a lower electronic state in our DFT code, 5 runs (108 atoms): 351 to 496 s each on 16 vCPUs (AMD EPYC 9755).", "screened hybrid single point in our DFT code (108 atoms): 38 s on one H200.", "screened hybrid single point with a search for a lower electronic state in our DFT code, 4 runs (108 atoms): 42 to 98 s each on one H100.", "rev-vdW-DF2 single point in our DFT code (108 atoms): 30 s on 16 vCPUs (AMD EPYC).", "rev-vdW-DF2 relaxation with a search for a lower electronic state in our DFT code, 4 runs (108 atoms): 170 to 532 s each on 16 vCPUs (AMD EPYC 9755).", "r²SCAN+rVV10 spin–orbit single point in our DFT code (108 atoms): 22 s on one H100.", "r²SCAN+rVV10 spin–orbit single point with a search for a lower electronic state in our DFT code, 4 runs (108 atoms): 19 to 36 s each on one H100."]}